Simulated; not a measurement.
{"formula": "LuB2", "space_group": "P6/mmm", "property": "relaxed structure and ground state", "method": {"name": "r²SCAN+rVV10", "program": "dft", "in_general": "The crystal is relaxed with density functional theory in a plane-wave PAW code, using r²SCAN+rVV10, with spin. That is r²SCAN, a meta-GGA functional, with the nonlocal rVV10 term for dispersion forces. DFT starts from a learned potential's guess (PET-MAD or PET-OMat) where that lies near the starting structure, and from the starting structure too where the guess goes far. A few collinear magnetic orders are tried wherever a moment survives, and the relaxation keeps the starting symmetry unless such an order lowers it. All this is at 0 K, for perfectly ordered crystals, without zero-point energy, spin–orbit coupling or a Hubbard U."}, "structure": {"cell": {"a": 3.224, "c": 3.68}, "sites": [["Lu", "1a", 0, 0, 0], ["B", "2d", "1/3", "2/3", 0.5]], "relaxed_in": "r²SCAN+rVV10", "starting_structure": "a measured one from the Crystallography Open Database", "before_relaxation": {"space_group": "P6/mmm", "cell": {"a": 3.244, "c": 3.706}, "sites": [["Lu", "1a", 0, 0, 0], ["B", "2d", "1/3", "2/3", 0.5]]}}, "values": {"volume_Å3_per_atom": 11.04, "density_g_per_cm3": 9.85, "formation_energy_eV_per_atom": -0.799, "cohesive_energy_eV_per_atom": 6.53, "band_gap_eV": 0.0, "magnetic_order": "none"}, "measured": ["Measured at an unlisted temperature: a = 3.244 Å and c = 3.706 Å (High Temperatures-High Pressures 22, 453, 1990; COD 1510749). The relaxed volume is 1.9% smaller."], "notes_on_the_results": {"notes": ["Relaxed LuB₂: space group P6/mmm, 3 atoms in the primitive cell, 11.04 Å³ per atom, 9.85 g/cm³", "Neighbours: Lu has 12 B at 2.62 Å and 6 Lu at 3.22 Å. B has 3 B at 1.86 Å and 6 Lu at 2.62 Å.", "Formation energy: −0.799 eV per atom, from hcp Lu (space group P6_3/mmc, ferromagnetic in r²SCAN+rVV10, unlike the real metal; the moments lower it by about 25 meV per atom) and α-rhombohedral B (space group R-3m).", "Magnetism: no moments. No lower state came from starting with parallel spins.", "Band gap (r²SCAN+rVV10): none, so it is a metal. The density of states at the Fermi level, averaged over about 0.1 eV, is 0.26 per eV per atom."]}, "run_times": {"this_calculation": ["r²SCAN+rVV10 single point, 4 runs (3 atoms): from 3 s (1,210 k-points, light settings) to 12 s (1,210 k-points, spin-polarised, light settings) on 4 vCPUs, summing to 24 s.", "r²SCAN+rVV10 relaxation (3 atoms, 1,440 k-points, 6 steps): 6 s on 4 vCPUs (AMD EPYC).", "r²SCAN+rVV10 relaxation (3 atoms, 7,938 k-points, 4 steps): 8 s on 16 vCPUs (AMD EPYC).", "r²SCAN+rVV10 single point with band energies (3 atoms, 1,584 k-points, bands at 448 k-points): 13 s on 4 vCPUs (Intel Xeon).", "Together these used 5.0 vCPU-minutes."]}}